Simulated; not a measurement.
{"formula": "C10H19Br2N3", "space_group": "P2_1", "property": "Bader charges", "method": {"name": "r²SCAN+rVV10, with Bader's analysis of the density", "program": "our DFT code", "known_error": "In our tests on over 100 crystals, our DFT code's and VASP's mean charges of an element differed by 0.01 e in the median, and by about 0.3 e at most, in perchlorates, where our DFT code's match a calculation with all the electrons."}, "notes": ["Sites are numbered by element in the order of the structure's list, and are given only where an element's atoms differ by 0.05 e or more.", "A Bader charge is not an oxidation state: in a salt it's usually smaller, and in an alloy it also counts how the atoms share the space.", "Our own script averages the atoms' charges, and gives any maximum of the density on a bond between two like atoms of a non-metal or metalloid to those atoms.", "The remaining notes are on the crystal's structure and ground state.", "In a crystal of molecules, the gap in r²SCAN+rVV10 was typically 35 to 45% narrower than by G₀W₀ in our tests."], "values": {"mean_charges_e": {"C": 0.21, "H": 0.17, "N": -1.26, "Br": -0.74}, "charges_of_unlike_sites_e": {"C1": -0.01, "C2": 1.09, "C3": 0.01, "C4": 0.04, "C5": -0.04, "C6": 0.37, "C7": 0.3, "C8": -0.05, "C9": 0.31, "C10": 0.06, "H1": 0.47, "H2": 0.11, "H3": 0.48, "H4": 0.03, "H5": 0.06, "H6": 0.01, "H7": 0.0, "H8": 0.09, "H9": 0.01, "H10": 0.47, "H11": 0.12, "H12": 0.09, "H13": 0.08, "H14": 0.02, "H15": 0.48, "H16": 0.04, "H17": 0.04, "H18": 0.47, "H19": 0.13, "N1": -1.31, "N2": -1.32, "N3": -1.15}, "mean_basin_volumes_Å3": {"C": 9.6, "H": 5.5, "N": 13.2, "Br": 42.2}}, "structure": {"cell": {"a": 5.82, "b": 12.429, "c": 9.55, "beta": 99.17}, "sites": [["C", "2a", 0.0091, 0, 0.0607], ["C", "2a", 0.0467, 0.1324, 0.2479], ["C", "2a", 0.0821, 0.5838, 0.8733], ["C", "2a", 0.2343, 0.9626, 0.1132], ["C", "2a", 0.2504, 0.6576, 0.2977], ["C", "2a", 0.3561, 0.0115, 0.2294], ["C", "2a", 0.3545, 0.1034, 0.5628], ["C", "2a", 0.4015, 0.1367, 0.826], ["C", "2a", 0.4093, 0.1432, 0.4208], ["C", "2a", 0.4854, 0.1672, 0.6879], ["H", "2a", 0.0527, 0.2607, 0.3873], ["H", "2a", 0.0931, 0.4621, 0.0311], ["H", "2a", 0.1929, 0.7469, 0.7373], ["H", "2a", 0.1693, 0.7054, 0.2071], ["H", "2a", 0.1676, 0.1099, 0.5645], ["H", "2a", 0.1831, 0.6877, 0.3907], ["H", "2a", 0.1925, 0.5742, 0.279], ["H", "2a", 0.254, 0.6158, 0.911], ["H", "2a", 0.212, 0.1393, 0.8149], ["H", "2a", 0.2694, 0.9429, 0.5205], ["H", "2a", 0.3151, 0.8988, 0.061], ["H", "2a", 0.3885, 0.2304, 0.4136], ["H", "2a", 0.4103, 0.6258, 0.5888], ["H", "2a", 0.4589, 0.0561, 0.862], ["H", "2a", 0.4282, 0.9561, 0.6799], ["H", "2a", 0.4357, 0.2511, 0.6644], ["H", "2a", 0.4689, 0.1936, 0.9096], ["H", "2a", 0.4387, 0.4653, 0.4606], ["H", "2a", 0.5318, 0.9883, 0.2748], ["N", "2a", 0.0444, 0.7118, 0.6845], ["N", "2a", 0.2645, 0.0942, 0.2969], ["N", "2a", 0.4081, 0.9855, 0.5762], ["Br", "2a", 0.1162, 0.4076, 0.5503], ["Br", "2a", 0.4636, 0.3276, 0.1531]], "relaxed_in": "r²SCAN+rVV10", "starting_structure": "a measured one from the Crystallography Open Database"}, "ground_state": {"method": "r²SCAN+rVV10", "program": "our DFT code", "energy_above_hull_meV_per_atom": 118, "magnetic_order": "none"}, "notes_on_the_results": {"notes": ["The basins leave out 5% of the cell, where the density is under 0.001 electrons per bohr³."]}, "run_times": {"this_property": ["Our DFT code, r²SCAN+rVV10 single point with Bader charges (68 atoms, 60 k-points): 42 s on 16 vCPUs (AMD EPYC)."]}}